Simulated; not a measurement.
{"material": "amorphous HfAl₂O₅", "defect": "Lu in place of Hf", "method": "These results are calculated by density functional theory, in the hybrid HSE06 unless a key names another functional. The film is modelled by 6 periodic cells, with no surface, which were chosen from 8 for a low energy and a wide gap. First the learned potential PET-MAD-S 1.6 quenched them from the melt at about 70 K/ps, with springs to keep hot anions from pairing. r²SCAN then aged each by keeping whichever of over 100 local disturbances lowered it, and r²SCAN+rVV10 relaxed it to zero stress. Plain r²SCAN then relaxed its atoms once more. Each site is a random Hf atom of a cell. The film only relaxes about the defect, and isn't melted or annealed with it, so an impurity that was there during growth may be bonded otherwise. Our plane-wave PAW DFT code relaxed each charge at fixed volume and spin, first in r²SCAN (500 eV) from distorted starts and from the neighbouring charges' structures, and then in HSE06 (450 eV) from the best of those, at the k-point (¼, ¼, ¼), with Γ too for the band edges. Spin–orbit coupling and zero-point motion are left out. Charged cells have Kumagai and Oba's correction, and vertical levels that of Gake et al., both in our own code, with the film's dielectric constants from perturbation theory in r²SCAN, at Γ in one to three of its cells.", "known_error": "In our tests, mostly on vacancies, H and main-group guests in oxides and nitrides, a site's thermodynamic level in HSE06 moved by 0.05 eV in VASP at the same structures (root mean square), by 0.2 in a cell four times as large, and by 0.2 with 60% more starts, which moved a mean of six sites by 0.1. Most hardly moved, and a few by 1 eV or more. Those starts moved HSE06's vertical levels by 0.4 eV, and formation energies in both HSE06 and r²SCAN by 0.2, apart from two sites in Si₃N₄. Where we compared them, HSE06's gaps of such cells lay from about 1.5 eV under measured ones (SiO₂ and AlN) to about 1 over (Nb₂O₅), so whether a level near an edge is in a real film's gap isn't settled.", "check_against_measurements": "In HSE06, eleven vertical levels in amorphous oxides were 0.9 eV from measured absorption, photoemission and detrapping energies (root mean square), which misses our bar of 0.6, though an absorption also has the attraction that these leave out. The error in a change was 1.2 eV, against 2.1 for predicting none. HSE06's thermodynamic levels in two silicate glasses failed against redox potentials in melts: under 80% of pairs were in order, and changes were worse than predicting none. A melt compensates each charge and these cells don't, and the errors follow the defect's charge, by about 1 eV for each unit.", "definitions": "A level is the Fermi level at which two relaxed charges are equal in energy, whatever barrier lies between them. A vertical level keeps the atoms of its first charge, and has no attraction between electron and hole. Each method's edges are its own highest filled and lowest empty levels of the same cell with nothing added. They can be tail states, and they and the film's own traps can lie on the miscoordinated atoms that a fast quench leaves. U is the level at which a charge gains an electron less that at which it loses one. It is given only at sites where every carrier is on or beside the defect, and the spin on the Lu changes in both steps with no bond between anions made or broken, so its mean needn't be the difference of the mean levels. A carrier counts as spread if under about half of it lies in a sphere of 15 atoms' volume. So small a cell can't hold a shallow, hydrogen-like state. A state with no unpaired electron is spin-restricted. Each method has its own state of each charge, which is the lowest that it found, except that one with a spread carrier has to be 0.7 eV lower to count, and one with a carrier trapped elsewhere 0.5 eV. Charges that weren't tried can be lower, as the film itself can trap further carriers. A bond is any contact within 0.45 Å of the covalent radii's sum that no third atom bridges at over 80°. Formation energies have the Fermi level at the method's own valence edge, and exchange atoms with hcp Lu and hcp Hf. They leave out what the glass itself gained, where undoing the defect shows a gain. If the Lu held all the change, its formal valence would be the charge plus 4. An atom's spin or share is that in its Voronoi cell.", "charges_tried": ["0", "−1"], "site": "2 of 6", "place_angstrom": [9.47, 9.7, 1.72], "bonds_of_the_Hf_that_was_there_in_r2scan": "O at 1.98, O at 1.98, O at 2.03, O at 2.08, O at 2.23, O at 2.27 Å", "the_host_cells_atoms_by_number_of_bonds_in_r2scan": {"Al": {"4": 13, "5": 8, "6": 7}, "Hf": {"6": 6, "7": 7, "8": 1}, "O": {"2": 2, "3": 49, "4": 19}}, "structure_before_relaxing_made_from_the_r2scan_host": {"lattice_angstrom": [[10.732, -0.236, -0.228], [-0.23, 10.615, 0.02], [-0.227, 0.023, 10.949]], "positions_angstrom": {"Al1": [4.7, 9.43, 9.65], "Al2": [2.92, 1.14, 8.83], "Al3": [5.49, 3.4, 0.52], "Al4": [5.31, 6.59, 3.25], "Al5": [2.24, 4.52, 8.93], "Al6": [5.73, 9.26, 7.14], "Al7": [6.22, 8.2, 0.74], "Al8": [2.58, 7.55, 4.81], "Al9": [5.25, 9.54, 4.17], "Al10": [9.05, 7.23, 0.06], "Al11": [7.95, 2.32, 3.15], "Al12": [4.5, 2.11, 3.25], "Al13": [7.86, 7.38, 3.32], "Al14": [5.04, 6.18, 6.59], "Al15": [5.91, 1.43, 9.15], "Al16": [9.43, 2.27, 7.7], "Al17": [-0.6, 1.37, 5.15], "Al18": [4.65, 0.27, 1.13], "Al19": [2.67, 4.89, 3.55], "Al20": [5.08, 3.78, 8.22], "Al21": [10.55, 3.86, 3.59], "Al22": [0.62, 2.43, 10.45], "Al23": [8.09, 4.91, 1.52], "Al24": [1.06, 1.83, 2.57], "Al25": [8.66, 4.99, 9.36], "Al26": [5.43, 4.01, 4.84], "Al27": [6.66, 6.83, 8.88], "Al28": [0.74, 5.28, 6.14], "Hf29": [8.53, -0.19, 9.1], "Hf30": [0.55, 10.45, 7.16], "Hf31": [2.9, 3.01, 6.3], "Hf32": [6.69, 1.67, 5.87], "Hf33": [3.79, 6.57, 0.07], "Hf34": [2.6, 7.97, 8.03], "Hf35": [10.46, 7.96, 4.89], "Hf36": [1.23, 9.52, 10.48], "Hf37": [2.37, 10.08, 3.18], "Hf38": [0.43, 5.35, 0.76], "Hf39": [8.85, 2.06, 0.38], "Hf40": [9.8, 7.6, 8.19], "Hf41": [8.47, 5.2, 6.17], "O42": [7.37, 1.32, 10.04], "O43": [5.61, 3.12, 9.79], "O44": [8.56, 1.0, 2.12], "O45": [9.34, 3.96, -0.15], "O46": [6.26, 10.12, 8.63], "O47": [1.96, 6.53, 0.77], "O48": [9.52, 6.05, 1.44], "O49": [4.96, 7.33, 1.59], "O50": [9.13, 8.64, 3.42], "O51": [10.24, 9.81, 8.72], "O52": [1.07, 6.51, 4.94], "O53": [5.51, 7.72, 10.0], "O54": [2.69, 1.59, 3.19], "O55": [4.2, 3.96, 3.42], "O56": [10.38, 6.22, 6.79], "O57": [1.9, 4.11, 4.96], "O58": [4.45, 4.78, 0.48], "O59": [4.18, 9.16, 7.9], "O60": [0.35, -0.11, 5.1], "O61": [10.02, 4.21, 5.24], "O62": [8.95, 3.92, 7.9], "O63": [4.89, 0.15, 2.99], "O64": [1.16, 4.1, 10.24], "O65": [5.64, 5.45, 8.22], "O66": [8.44, 1.53, 4.71], "O67": [5.61, 9.82, 0.44], "O68": [3.46, 6.46, 3.61], "O69": [-0.24, 8.7, 0.62], "O70": [7.01, 5.95, 2.56], "O71": [1.09, 4.65, 2.64], "O72": [3.33, 3.12, 8.55], "O73": [2.4, 1.25, 7.08], "O74": [1.44, 8.68, 6.45], "O75": [8.18, 8.29, 9.41], "O76": [8.15, 6.2, 7.97], "O77": [7.16, 3.35, 1.19], "O78": [6.3, 2.51, 3.73], "O79": [7.91, 8.2, 1.21], "O80": [7.03, 3.76, 5.82], "O81": [9.57, 8.8, 6.56], "O82": [0.73, 0.12, 2.37], "O83": [0.29, 2.5, 1.15], "O84": [4.73, 2.02, 1.36], "O85": [9.45, 0.06, -0.01], "O86": [5.92, 10.25, 5.67], "O87": [3.42, 6.95, 6.39], "O88": [2.99, 6.09, 9.05], "O89": [5.65, 2.14, 7.56], "O90": [9.93, 6.18, 9.88], "O91": [-0.16, 1.77, 6.82], "O92": [1.49, 4.33, 7.38], "O93": [4.53, 2.18, 5.2], "O94": [6.24, 8.18, 3.67], "O95": [9.89, 1.83, 9.33], "O96": [4.4, 0.63, 9.7], "O97": [8.98, 3.76, 2.75], "O98": [2.82, 10.04, 1.22], "O99": [1.99, 10.06, 8.61], "O100": [8.11, 1.12, 7.39], "O101": [6.15, 7.59, 7.14], "O102": [7.46, 5.95, 10.43], "O103": [1.76, 1.18, 10.21], "O104": [3.13, 8.56, 10.18], "O105": [1.31, 8.53, 3.74], "O106": [0.9, 7.92, 9.18], "O107": [0.13, 2.37, 3.92], "O108": [3.63, 9.02, 4.52], "O109": [5.69, 5.81, 4.9], "O110": [8.69, 6.62, 4.74], "O111": [4.43, 4.34, 6.48], "Lu112": [9.47, 9.7, 1.72]}}, "gap_in_hse06_ev": 5.89, "gap_in_r2scan_ev": 4.81, "levels": [{"charges": "0/−1", "above_valence_edge_in_hse06_ev": 1.18, "below_conduction_edge_in_hse06_ev": 4.71, "above_valence_edge_in_r2scan_ev": 0.48, "notes_on_hse06": ["Here the spin changes on the atoms beside the Lu, and hardly on the Lu itself."]}], "vertical_levels": [{"from_charge": "0", "to_charge": "−1", "above_valence_edge_in_hse06_ev": 2.86, "below_conduction_edge_in_hse06_ev": 3.03}], "states_in_hse06": [{"charge": "0", "unpaired_electrons": 1, "carriers": "on or beside the defect", "lowest_of_the_charges_tried_at_fermi_levels": "below 1.18 eV", "formation_energy_in_r2scan_ev": 2.48, "bonds_of_the_added_Lu": "O at 2.08, O at 2.09, O at 2.12, O at 2.22, O at 2.27, O at 2.38 Å", "atoms_with_most_spin": [{"atom": "O69", "spin": 0.77, "from_the_added_atom_angstrom": 2.4, "bonds": "Al at 2.01, Hf at 2.24, Lu at 2.38 Å"}, {"atom": "O85", "spin": 0.19, "from_the_added_atom_angstrom": 2.1, "bonds": "Hf at 1.98, Lu at 2.09, Hf at 2.23 Å"}], "other_minima": [{"uncorrected_energy_over_this_in_hse06_ev": 0.38, "unpaired_electrons": 1, "carriers": "some trapped elsewhere in the film"}], "unpaired_electrons_tried_in_either_method": [1], "starts": {"HSE06": 3, "r²SCAN": 8}, "largest_force_ev_per_angstrom": 0.03, "relaxed_positions_of_atoms_that_moved_over_0.15_angstrom": {"Al13": [7.76, 7.32, 3.57], "O44": [8.49, 1.14, 2.09], "O50": [9.02, 8.53, 3.57], "O110": [8.65, 6.54, 4.88], "Lu112": [9.29, 9.79, 1.94]}}, {"charge": "−1", "unpaired_electrons": 0, "lowest_of_the_charges_tried_at_fermi_levels": "above 1.18 eV", "formation_energy_in_r2scan_ev": 2.96, "correction_included_in_hse06_ev": 0.17, "bonds_of_the_added_Lu": "O at 2.08, O at 2.10, O at 2.11, O at 2.27, O at 2.28, O at 2.35 Å", "unpaired_electrons_tried_in_either_method": [0], "starts": {"HSE06": 1, "r²SCAN": 7}, "largest_force_ev_per_angstrom": 0.006}]}